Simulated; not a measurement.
{"formula": "Ca3MgO4", "space_group": "Cmmm", "property": "doping limits", "method": {"name": "r²SCAN supercells of the charged native defects, at one k-point, corrected for their size, and set against HSE06's band edges", "program": "VASP 6.6.1, with our DFT code for the band edges and the permittivity, and pydefect 0.10.1 for the correction", "known_error": "Where two crystals' limits differed by 0.75 eV or more, the one with the lower value had reached the higher measured carrier density in 26 of 26 p-type pairs, mostly against three oxides, and 36 of 47 n-type ones, and in wide gaps the limits can be too hopeful by 0.7 eV or more."}, "notes": ["The limits are from vacancies of Ca, Mg and O; interstitial Ca, Mg and O; the antisites O on Ca, O on Mg, Ca on O and Mg on O. Net charges are in brackets, with any spin. With its electrons paired, each is taken at its usual charges, or, if it has none, at growing charges of both signs, up to one that is too great for it, and beyond 4 only as far as its ions' full charges lead. Unpaired electrons are tried where one of those states has a level for them. A listed state needn't be the defect's stable one anywhere in the gap, and at a high charge may include carriers that the host traps beside it. The supercell has 72 atoms, and its images lie 9.9 Å apart. There, at one mean-value k-point, away from Γ, VASP relaxed 81 defect structures with PBEsol, and then, with r²SCAN, each defect's best at each charge that it held. A relaxation stops, often at its first step in the second functional, once it is predicted to gain under 4 meV more in the first or 8 meV in the second, and that gain is counted. One that runs out of steps may have up to 50 meV left. The size correction (after Kumagai and Oba) uses a static permittivity of 16.3 to 19.0 by axis.", "A limit is the Fermi level at which the first of these native defects costs nothing, and says nothing of whether a dopant dissolves or is shallow.", "The remaining notes are on the crystal's structure and ground state.", "The gap in r²SCAN is typically 20 to 30% too narrow, by our tests."], "caution": "Some of these results are doubtful; see the notes after them.", "values": {"host_band_gap_eV": 5.61, "p_type_limit_above_valence_band_eV": 0.23, "n_type_limit_below_conduction_band_eV": 0.9, "growth_for_these_limits": "the best for each doping", "are_only_lower_bounds": true}, "structure": {"cell": {"a": 6.602, "b": 9.329, "c": 3.302}, "sites": [["Ca", "2a", 0, 0, 0], ["Ca", "4f", 0.25, 0.25, 0.5], ["Mg", "2b", 0.5, 0, 0], ["O", "4h", 0.2641, 0, 0.5], ["O", "4i", 0, 0.2577, 0]], "relaxed_in": "r²SCAN", "starting_structure": "a calculated one from the Alexandria database"}, "ground_state": {"method": "r²SCAN", "program": "our DFT code", "energy_above_hull_meV_per_atom": 85, "magnetic_order": "none"}, "notes_on_the_results": {"notes": ["Aligned by the mean electrostatic potential, HSE06's valence-band top lies 0.76 eV below r²SCAN's, and its conduction-band bottom 0.38 eV above r²SCAN's, whose gap is 4.47 eV with the supercell's settings. The chemical potentials are bounded by the crystal's competing phases, calculated in our DFT code with r²SCAN at 0 K, and by O₂ at 1000 K and 1 bar, with free energies from CODATA and the NIST-JANAF tables. Any lower form of its own formula is ignored. These energies put the crystal 85 meV per atom above its competing phases of other formulas, so it is taken as level with them, which narrows the chemical potentials' range or fixes them. No growth is in equilibrium with so unstable a crystal. Its own atoms' chemical potentials are on average 0.09 eV higher than those that are used, and one element's may be many times that, which could shift a limit either way.", "p-type limit: 0.23 eV, counted from the valence-band top into the gap. With the Fermi level there, the O vacancy (2+) costs nothing. This is with chemical potentials, counted from the elements at 0 K, of −5.34 eV for Ca, −4.85 eV for Mg and −1.10 eV for O, in equilibrium with O₂ gas at 1000 K and 1 bar, solid CaO from the Materials Project and solid MgO from the Materials Project.", "In that growth, with the Fermi level at the valence-band top, the formation energies, in the order in which the donors would pin it, are −0.45 eV for the O vacancy (2+), 0.62 eV for interstitial Mg (2+), 1.43 eV for Mg on O (4+), 2.26 eV for Ca on O (4+), 3.37 eV for Mg on O (3+, spin 1/2), 3.62 eV for Ca on O (3+, spin 1/2), 2.57 eV for interstitial Ca (2+), 2.04 eV for the O vacancy (+, spin 1/2), 5.93 eV for Mg on O (2+), 3.37 eV for O on Ca (+, spin 1/2), 7.16 eV for Ca on O (2+), 7.10 eV for interstitial Ca (+, spin 1/2) and 10.66 eV for Mg on O (+, spin 1/2). Around the O vacancy (2+), its 2 nearest Mg (at first 2.27 Å away) move about 0.3 Å outwards, and its 4 nearest Ca (at first 2.33 to 2.40 Å away) move about 0.15 Å outwards.", "n-type limit: 0.90 eV, counted from the conduction-band bottom into the gap. With the Fermi level there, the Ca vacancy (2−) costs nothing. This is with chemical potentials, counted from the elements at 0 K, of −0.49 eV for Ca, 0.00 eV for Mg and −5.95 eV for O, in equilibrium with elemental Mg, solid CaO from the Materials Project and solid MgO from the Materials Project.", "In that growth, with the Fermi level at the conduction-band bottom, the formation energies, in the order in which the acceptors would pin it, are −1.79 eV for the Ca vacancy (2−), −1.09 eV for the Mg vacancy (2−), 0.36 eV for O on Ca (4−), 2.31 eV for O on Ca (3−, spin 1/2), 3.32 eV for O on Mg (4−), 2.07 eV for interstitial O (2−), 3.99 eV for O on Mg (3−, spin 1/2), 4.36 eV for O on Ca (2−), 10.79 eV for Ca on O (4−), 5.51 eV for O on Mg (2−), 7.06 eV for Mg on O (2−), 4.25 eV for the Mg vacancy (−, spin 1/2), 8.77 eV for Ca on O (2−), 4.68 eV for interstitial O (−, spin 1/2), 6.06 eV for Mg on O (−, spin 1/2), 7.84 eV for Ca on O (−, spin 1/2), 8.78 eV for O on Ca (−, spin 1/2) and 9.60 eV for O on Mg (−, spin 1/2). Where a defect costs more at a greater charge, by these energies it never takes that charge with the Fermi level in the gap. Around the Ca vacancy (2−), its 6 nearest O (at first 2.40 Å away) move about 0.2 Å outwards.", "HSE06 often falls short in a gap this wide. DD-RSH-CAM, a hybrid whose exact exchange follows the crystal's screening in r²SCAN, puts the band edges 7.3 eV apart, by our DFT code and without spin–orbit coupling. In oxides that is often 0.5 eV or more too wide. With its edges in place of HSE06's, the same defects would give a p-type limit of 1.36 eV and an n-type limit of 1.47 eV. In our tests on four oxides and nitrides, published n-type limits lay within about 0.2 eV of DD-RSH-CAM's, and three p-type ones between the two hybrids'.", "O on Ca (2+), O on Mg (2+) and O on Mg (+) are left out, since each doesn't hold that charge here, and takes electrons from the valence band or from distant atoms. Ca on O (3−), Mg on O (4−) and Mg on O (3−) are left out, since each doesn't hold that charge here, and gives electrons to the conduction band or to distant atoms. Whether a defect holds a charge was tested only in PBEsol or r²SCAN, so a state that is left out might be held with the Fermi level between r²SCAN's band edge and HSE06's. The p-type limit lies beyond r²SCAN's own band edge, so such a state could pin the Fermi level sooner. A hole or an electron in a wide orbital that is made of a band's own states is taken to move with that band's edge from r²SCAN to HSE06. The formation energies above include that change, which is 0.76 eV for the Mg vacancy (−, spin 1/2), 0.77 eV for Ca on O (2−) and 0.77 eV for Mg on O (2−).", "A self-trapped hole in the perfect crystal, which isn't counted here, costs nothing with the Fermi level 0.32 eV above the valence-band top, so by this method it pins the Fermi level there first."]}, "run_times": {"this_property": ["Our DFT code, r²SCAN single point (8 atoms, 96 k-points): 4 s on 4 vCPUs (AMD EPYC).", "Our DFT code, HSE06 single point with band energies (8 atoms, 54 k-points, bands at 1 k-point): 13 s on 16 vCPUs (AMD EPYC).", "Our DFT code, r²SCAN single point with band energies (8 atoms, 225 k-points, bands at 4 k-points): 6 s on 4 vCPUs (AMD EPYC).", "Our DFT code, r²SCAN DFPT Γ-point phonons, permittivity and Born charges with their ground state (8 atoms, 96 k-points, further k-points of its own for the field's response): 14 s on 16 vCPUs (AMD EPYC).", "pydefect, finite-size charge corrections, 112 runs: 2 to 4 s each on 4 vCPUs, summing to 4.9 min.", "Our DFT code, r²SCAN DFPT permittivity and Born charges with their ground state (8 atoms, 96 k-points, further k-points of its own for the field's response): 13 s on 4 vCPUs (AMD EPYC).", "Our DFT code, RPA@r²SCAN dielectric matrix at one q-point with its ground state (8 atoms, 9 k-points, 913 empty bands, 150 eV screening cutoff): 11 s on 16 vCPUs (AMD EPYC).", "Our DFT code, DD-RSH-CAM single point (8 atoms, 54 k-points): 13 s on 16 vCPUs (Intel Xeon).", "Our DFT code, DD-RSH-CAM's screened stand-in single point with band energies (8 atoms, 54 k-points, bands at 1 k-point): 15 s on 16 vCPUs (AMD EPYC).", "Its runs, timed or not, include those on the perfect crystal, and any on an element, but not those behind its hull of competing phases."]}}